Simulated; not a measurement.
{"material": "amorphous Ge₃₆Se₆₄", "nominal_atomic_percent": {"Ge": 36.0, "Se": 64.0}, "how_its_cells_were_made": "A learned potential (a NEP) cooled 6 melts of about 100 atoms (starting temperature 1200 K) at 0.7 K/ps, under 0.3 GPa, and another, PET-MAD, annealed them. VASP, in r²SCAN+rVV10 without spin, then relaxed each glass's atoms and volume at 0 K. The melts were cooled under a load, which was chosen to bring six trial glasses near their measured densities. So fast a quench leaves more disorder than a real glass has, and the composition may really crystallise or unmix.", "cells": 6, "density": {"method": "The volume that VASP's r²SCAN+rVV10 gave after the learned potential's quench.", "known_error": "It was about 4% under the measured density in 32 chalcogenide glasses and films.", "g_per_cm3": 4.2}, "thermal_conductivity": {"method": "Calculated by the harmonic theory of Allen and Feldman, in r²SCAN+rVV10 without spin, by our plane-wave PAW DFT code. That relaxed each cell's atoms again at its volume, to 0.003 eV/Å, and found its force constants by perturbation theory, at 300 eV and Γ. They were interpolated to 4×4×4 wavevectors, with the long-ranged forces of the Born charges. A mode's diffusivity sums its couplings to the others by the heat flux, and we gave that sum's delta function a Gaussian's standard deviation of 0.41 to 0.42 meV, which is four spacings of the lower half of the modes. The modes have Bose–Einstein statistics, and the structure is frozen at every temperature. Anharmonicity, the long free paths of sound waves, any electrons' heat and a film's interfaces are left out.", "known_error": "It usually reads low, and it failed its check on changes. For about 35 chalcogenide glasses and films at room temperature, it gave a median of about 0.75 of the measured value, and 0.6 to 1.15 for eight in ten. Most bulk selenides read about 0.7, as did Ge₂Sb₂Te₅, the best-measured film, while one laboratory's films and two Te-rich glasses mostly read high. It followed the changes among bulk Ge–Ga–Se glasses, but among like tellurides it did worse than assuming none. Other temperatures are unchecked, and many such glasses soften or crystallise below 600 K.", "numerical_tests": "In tests on about ten chalcogenide cells, another k-point moved the value at 300 K by up to 4%, and the recommended 500 eV by about 1% at most. Leaving out the Born charges' forces lowered it by 2 to 6%. VASP's force constants, with our own sum, gave 7% more in one cell. Twice the atoms moved GeSe₂'s by −1 ± 3%.", "at_300_k_w_per_m_k": 0.164, "its_standard_error_over_the_cells": 0.004, "by_cell_at_300_k_w_per_m_k": {"1": 0.168, "2": 0.151, "3": 0.169, "4": 0.174, "5": 0.163, "6": 0.156}, "thermal_diffusivity_at_300_k_mm2_per_s": 0.127, "by_temperature_w_per_m_k": {"100 K": 0.142, "150 K": 0.153, "200 K": 0.159, "250 K": 0.162, "300 K": 0.164, "400 K": 0.165, "500 K": 0.166, "600 K": 0.167}}, "minimum_thermal_conductivity": {"method": "Cahill and Pohl's formula, for comparison, with the speeds of sound from Voigt's averages of VASP's r²SCAN+rVV10 elastic constants. For those a learned potential proposed how the ions follow a strain.", "known_error": "It reads high. For about 35 chalcogenides, the value at 300 K was a median 1.3 times the measured one, and 1.1 to 2.1 for eight in ten. Such cells' Young's moduli average about 14% under the measured ones, so the speeds are probably a little low.", "longitudinal_and_transverse_speeds_km_per_s": [2.32, 1.27], "at_300_k_w_per_m_k": 0.27, "at_high_temperature_w_per_m_k": 0.28}, "thermodynamics": {"method": "Our harmonic sums over the same r²SCAN+rVV10 modes of our DFT code, at constant volume.", "known_error": "They weren't checked against measurements. They leave out anharmonicity, expansion, the glass transition and the configurational entropy.", "heat_capacity_j_per_g_k": {"100 K": 0.217, "150 K": 0.263, "200 K": 0.286, "250 K": 0.299, "300 K": 0.306, "400 K": 0.314, "500 K": 0.318, "600 K": 0.32}, "vibrational_entropy_at_300_k_j_per_k_and_mole_of_atoms": 39.6, "zero_point_energy_mev_per_atom": 28.5}, "vibrations": {"method": "Our sums over the same harmonic r²SCAN+rVV10 modes and Allen–Feldman diffusivities of our DFT code, with the cells pooled. A participation ratio is 1 where all atoms share a mode's energy equally.", "known_error": "They weren't checked against measurements. In four cells of various glasses, VASP's wavenumbers agreed within about 5 cm⁻¹ (root mean square). So small a cell describes the lowest band poorly, and overstates a localised mode's participation ratio.", "columns": ["per cent of the modes", "their mean diffusivity in mm²/s", "per cent of the conductivity at 300 K", "their mean participation ratio at Γ", "per cent of the infrared intensity at Γ, by the Born charges of every cell"], "by_wavenumber_per_cm": {"0 to 20": [2.3, 0.495, 9.6, 0.37, 0.1], "20 to 40": [7.2, 0.319, 19.3, 0.47, 0.5], "40 to 60": [9.3, 0.231, 17.9, 0.47, 0.8], "60 to 80": [11.0, 0.182, 16.5, 0.45, 1.5], "80 to 100": [10.8, 0.144, 12.8, 0.46, 2.6], "100 to 120": [7.7, 0.106, 6.7, 0.43, 2.6], "120 to 140": [4.8, 0.081, 3.1, 0.32, 1.8], "140 to 160": [3.2, 0.042, 1.1, 0.21, 3.8], "160 to 180": [2.2, 0.022, 0.4, 0.11, 3.9], "180 to 200": [6.2, 0.033, 1.6, 0.18, 8.0], "200 to 220": [5.8, 0.022, 1.0, 0.15, 5.8], "220 to 240": [4.2, 0.015, 0.5, 0.1, 9.8], "240 to 260": [5.2, 0.062, 2.4, 0.19, 27.5], "260 to 280": [6.0, 0.072, 3.1, 0.25, 13.6], "280 to 300": [6.1, 0.045, 1.9, 0.2, 7.1], "300 to 320": [6.8, 0.043, 2.0, 0.18, 9.2], "320 to 340": [1.2, 0.019, 0.2, 0.1, 1.5]}}, "dielectric_response": {"method": "Perturbation theory in r²SCAN+rVV10 by our DFT code, on one shifted k-point, with the ions' part from the harmonic modes at Γ. One soft mode can dominate that part in a cell, so these are medians over every cell.", "known_error": "These weren't checked against measurements, and defect levels in a quenched cell's gap can inflate them. In 99 chalcogenide cells the electronic constant was a median 6% above that of a method in VASP, and the static one 9%. In cells 1 and 2, the program warned that the k-points may be too few for this response.", "electronic_dielectric_constant": 6.46, "static_dielectric_constant": 9.42, "mean_born_charges_e": {"Ge": 2.29, "Se": -1.29}}, "run_times": ["r²SCAN+rVV10 relaxation, perturbation theory with a field and Allen–Feldman sums in our DFT code, 6 runs (100 atoms): 1,055 to 1,368 s each on 16 vCPUs (AMD EPYC)."]}